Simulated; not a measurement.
{"property": "capture of carriers at a defect's level", "host": "β-Ga₂O₃", "formula": "Ga2O3", "space_group": "C2/m", "defect": "Cl on a site of O next to N on a site of O", "symbol": "Cl_O–N_O", "level": "(+1/0)", "lies_on": "site 1 of O's 3 kinds (3 Ga at a mean 1.91 Å in the crystal) and site 3 of O's 3 kinds (3 Ga at a mean 1.87 Å in the crystal)", "method": "Every value is calculated by DFT, and not measured, in our plane-wave PAW DFT code. Each is under its method's name: the screened hybrid HSE06; DD-r²SCAN, which is r²SCAN with a share of 1/ε∞ = 0.265 of unscreened exact exchange; the middle-range hybrid HISS; or plain r²SCAN, whose gap is too narrow. The cell has 170 sites, on r²SCAN's lattice, with one mean-value k-point and smooth cutoffs centred on 510 eV (HSE06 and HISS) and 540 eV (DD-r²SCAN and r²SCAN). Each charge's start came from a search of many sites, shapes and spins in r²SCAN and HSE06, on an earlier build. HSE06 relaxed those starts. To find two states that a downhill path joins, one charge's structure is then given the other charge and relaxed. Each method relaxed both states at those spins, and followed each along the line through the minima, with closed shells kept unpolarised. Lower electronic states were searched for at both minima's structures, and not at the other points. The points take a looser SCF tolerance than the default, which moved a test's energy by under 0.2 meV. Where the carrier leaves its orbital on the defect, the difference of the two curves is extended as a straight line. Levels have Kumagai and Oba's correction (Phys. Rev. B 89, 195205), and count from that method's own band edges. The ions beyond the cell are added, as a second vibration that a point charge displaces, to the relaxation energies, Huang–Rhys factors, light, barriers and cross-sections. Cross-sections follow Alkauskas, Yan and Van de Walle (Phys. Rev. B 90, 075202), on each method's anharmonic curves. All take HSE06's electron–phonon coupling with the bands within 26 meV of the edge, uncorrected for the cell's charge, and a point charge's Sommerfeld factor at HSE06's harmonic mean mass. That analysis is by our own code. There is no spin–orbit coupling, dispersion term, vibrational entropy or narrowing of the gap by vibrations.", "lab_check": {"result": "This kind missed most of the marks that were set before it was compared with measurements. Only its levels passed. The figures are HSE06's, mostly for Si, Ge and GaN, and no gate oxide or silicon nitride was checked.", "levels": "Passed in HSE06 and DD-r²SCAN, and missed in the other two. 55 of 57 were found, and missed by 0.13 eV on average (10% of the gap), and by up to 0.67. DD-r²SCAN's missed by 0.13, HISS's by 0.18 and r²SCAN's by 0.28. Differences within a host missed by 0.14 eV, which is 90% of their mean size, though those over 0.2 eV had the right sign in 93% of pairs. The only three in oxides (Ga₂O₃ and ZnO) were all about 0.4 eV too shallow (34 to 71% of their depth). HSE06's gaps of GaN and AlN are 8% too narrow, and the other hybrids' 5 to 16% too wide. Oxides' gaps may be further off.", "relaxation_energies": "Missed. 20 were too large by 0.17 eV on average (53% of the measured mean), as an offset and not a factor, and the other hybrids' were larger still. In GaN about 0.07 eV of that comes from how the measured ones are defined. Changes within a host were good to 28%, and those over 0.1 eV had the right sign in 96% of pairs. Ten phonon energies were 37% too low, largely as they leave out the ions beyond the cell.", "light": "Missed. All 16 energies were too low, by 0.45 eV on average (17%; DD-r²SCAN's missed by 12% and HISS's by 11%) and by up to 1.3 in ZnO, though changes over 0.2 eV within a host all had the right sign. Ten widths in GaN were within 11% on average, but their order was unreliable.", "cross_sections": "Missed badly. 30 of 44 got a value. The 16 that release under three times their relaxation energy were off by a median factor of 10, and by up to 10⁵. The other 14 were off by a median factor of about 6,000, and by up to 10¹⁰ or more, nearly all too low, as were all 7 at attractive centres.", "barriers": "Missed. The cross-sections' own had a value for only 11, which missed by 0.02 eV on average, or as much as their size. Of the 16 classical barriers on the curves, 8 were under 0.1 eV, and the rest were 0.12 to 2.3 eV. So a high barrier or a small cross-section here doesn't show that the real capture is slow."}, "known_error": "A random sample, of 69 levels of 25 defects, was repeated in HSE06 in a cell about twice as large, at one k-point. In gaps over 2 eV the levels moved by 0.3% of the gap on average, the relaxation energies by 1.5% of their mean and the barriers by 5% of theirs. In narrower gaps those were 1.3%, 7% and 27%, the last mostly in a few cases. Cross-sections typically moved under twofold, but at worst by over 10⁵ (in Ge). By the later, fuller set of those repeats, about one in nine distances between the minima, and one in seven Huang–Rhys factors, moved by 10% or more. Searching 26 crossings in all coordinates changed their barriers by about 20% of their mean, and lowered 5 by over 0.1 eV. In a small cell, VASP's HSE06 repeated 172 sums of the two relaxation energies to 0.3% of their mean in the wider gaps, and to 0.5% in the narrower. In one more it ended in another electronic state, and was 55% higher. A barrier that rests on an extended curve is rough. Searching 61 defects again, with three times the random moves, found a lower state at 7 of their 183 stable charges (4%).", "definitions": "Q is the mass-weighted distance along the straight line from the higher charge's minimum (x = 0) to the lower's (x = 1). A charge's relaxation energy is its energy at the other's structure above its own minimum. Its phonon energy is from the cell's curvature along Q about that minimum, and its Huang–Rhys factor counts the phonons in its relaxation. A barrier on the curves is the least classical energy at which the two states meet, with the carrier at its band's edge. Tunnelling or a crossing off the line can make a real activation energy far lower, and a repulsive centre's field adds to it. Marcus's is (released − λ)²/4λ, for the mean relaxation energy λ, where the two are within twofold. A capture is inverted if it releases more than the final charge's relaxation energy. Light's energies are vertical ones, between the level and that band's edge. They're given where they lie in the gap and both charges keep the carrier on the defect, and don't show that it glows. A width is at half height, for a Gaussian. It takes one vibration along the line for all those in the cell, and so is narrower than they would give wherever soft and stiff ones both take part. A cross-section is for direct capture by many phonons alone, into one final structure, and is the coefficient over √(3kT/m), with the density-of-states mass. It leaves out capture through excited or hydrogen-like states, other vibrations, Auger capture and light, so a real one can be far larger. The carrier is taken to be in its band, though many oxides trap holes by themselves. A host's atom between the sites, with an empty site beside it, has sometimes just swung aside by about 1 Å, with its bonds whole. A small v is a vacancy.", "notes_with_values_in_HSE06_unless_they_name_another_method": ["In this host HSE06 traps a hole with no defect, about 0.24 eV from its band's edge. So a defect binds one only by as much as its level is deeper than that.", "Some of these results are doubtful; see the notes after them."], "band_gap_eV": {"HSE06": 4.21, "DD-r²SCAN": 5.54, "HISS": 5.39, "r²SCAN": 3.02}, "level_above_valence_band_eV": {"HSE06": 2.51, "DD-r²SCAN": 3.38, "HISS": 3.23, "r²SCAN": 1.72}, "distance_between_the_minima_u½Å": {"HSE06": 1.99, "DD-r²SCAN": 2.02, "HISS": 2.05, "r²SCAN": 1.93}, "longest_move_of_an_atom_Å": {"HSE06": 0.18, "DD-r²SCAN": 0.17, "HISS": 0.16, "r²SCAN": 0.19}, "part_of_each_relaxation_energy_from_ions_beyond_the_cell_eV": 0.3, "states": [{"charge": 1, "net_spin_μB": 1, "structure_in_HSE06": "One Cl lies 0.38 Å from a 3-fold site of O, with 3 Ga at 2.28 to 2.41 Å and 5 O at 2.84 to 2.89 Å. One N lies on a 3-fold site of O, with 3 Ga at 1.89 to 1.93 Å. Those two atoms are 3.15 Å apart.", "relaxation_energy_eV": {"HSE06": 1.07, "DD-r²SCAN": 1.13, "HISS": 1.15, "r²SCAN": 0.99}, "phonon_energy_meV": {"HSE06": 40, "DD-r²SCAN": 41, "HISS": 41, "r²SCAN": 40}, "Huang_Rhys_factor": {"HSE06": 23.0, "DD-r²SCAN": 24.0, "HISS": 25.0, "r²SCAN": 21.0}}, {"charge": 0, "net_spin_μB": 0, "structure_in_HSE06": "One Cl lies 0.41 Å from a 3-fold site of O, with 3 Ga at 2.25 to 2.45 Å and 4 O at 2.82 to 2.85 Å. One N lies on a 3-fold site of O, with 3 Ga at 1.81 to 1.83 Å. Those two atoms are 3.16 Å apart.", "relaxation_energy_eV": {"HSE06": 1.11, "DD-r²SCAN": 1.16, "HISS": 1.19, "r²SCAN": 1.03}, "phonon_energy_meV": {"HSE06": 42, "DD-r²SCAN": 43, "HISS": 43, "r²SCAN": 42}, "Huang_Rhys_factor": {"HSE06": 23.0, "DD-r²SCAN": 24.0, "HISS": 24.0, "r²SCAN": 21.0}}], "electron_capture": {"reaction": "Cl_O–N_O(+1) + e⁻ → Cl_O–N_O(0)", "centre": "attractive", "energy_released_eV": {"HSE06": 1.69, "DD-r²SCAN": 2.16, "HISS": 2.16, "r²SCAN": 1.3}, "barrier_on_the_curves_eV": {"HSE06": 0.08, "r²SCAN": 0.02}, "Marcus's_barrier_eV": {"HSE06": 0.08, "DD-r²SCAN": 0.23, "HISS": 0.21, "r²SCAN": 0.02}, "emitted_light_eV": {"HSE06": 0.59, "DD-r²SCAN": 1.0, "HISS": 0.97, "r²SCAN": 0.27}, "its_width_at_0_K_eV": {"DD-r²SCAN": 0.57, "HISS": 0.58}, "absorbed_light_that_frees_the_carrier_eV": {"HSE06": 2.76, "DD-r²SCAN": 3.29, "HISS": 3.31, "r²SCAN": 2.29}, "doubts_on_the_cross_section": "An attractive centre often captures much faster through its hydrogen-like states.", "direct_multiphonon_cross_section_at_300_K_cm²": {"HSE06": 2.1e-16, "DD-r²SCAN": 8.6e-18, "HISS": 1.3e-17, "r²SCAN": 8.4e-16}, "its_range_among_the_hybrids_in_decades": 1.4, "in_HSE06": {"coupling_eV_per_u½Å": 0.006, "coupling_taken_at": "Cl_O–N_O(0)", "Sommerfeld_factor_at_300_K": 7.7, "coefficient_at_300_K_cm³_per_s": 4.7e-09, "cross_section_cm²": {"150 K": 2.7e-16, "450 K": 2e-16}, "its_activation_energy_near_300_K_eV": 0.0}}, "hole_capture": {"reaction": "Cl_O–N_O(0) + h⁺ → Cl_O–N_O(+1)", "centre": "neutral", "energy_released_eV": {"HSE06": 2.51, "DD-r²SCAN": 3.38, "HISS": 3.23, "r²SCAN": 1.72}, "Marcus's_barrier_eV": {"HSE06": 0.47, "DD-r²SCAN": 1.09, "HISS": 0.91, "r²SCAN": 0.13}, "emitted_light_eV": {"HSE06": 1.44, "DD-r²SCAN": 2.25, "HISS": 2.08, "r²SCAN": 0.73}, "its_width_at_0_K_eV": {"HSE06": 0.55, "DD-r²SCAN": 0.56, "HISS": 0.57, "r²SCAN": 0.52}, "absorbed_light_that_frees_the_carrier_eV": {"HSE06": 3.62, "DD-r²SCAN": 4.54, "HISS": 4.42, "r²SCAN": 2.75}, "direct_multiphonon_cross_section_at_300_K_cm²": {"HSE06": 2.2e-20, "DD-r²SCAN": "under 1e-24", "HISS": 2.9e-24, "r²SCAN": 5.3e-17}, "in_HSE06": {"coupling_eV_per_u½Å": 0.0095, "coupling_taken_at": "Cl_O–N_O(+1)", "Sommerfeld_factor_at_300_K": 1.0, "coefficient_at_300_K_cm³_per_s": 1.3e-13, "cross_section_cm²": {"150 K": 6.1e-21, "450 K": 1.1e-19}, "its_activation_energy_near_300_K_eV": 0.08}}, "agreement_between_methods": {"the_level_lies": {"in the gap's upper half": "HSE06, DD-r²SCAN, HISS and r²SCAN"}, "the_lower_barrier_on_the_curves_is": {"the electron's": "HSE06, DD-r²SCAN, HISS and r²SCAN"}, "the_electron's_capture_is": {"inverted": "HSE06, DD-r²SCAN, HISS and r²SCAN"}, "the_hole's_capture_is": {"inverted": "HSE06, DD-r²SCAN, HISS and r²SCAN"}, "range_of_λ_among_the_hybrids_as_percent_of_its_mean": 7}, "atoms_in_HSE06": {"orbital_that_takes_the_carrier": "By Löwdin's projections at x = 0.5 and one k-point, which can make like atoms differ, it has 77% on N1 (mostly p), and 1% on the half of the atoms that is furthest from the defect.", "bonds_and_near_distances_that_change_most_Å_from_+1_to_0": ["Ga3–N1 1.934 → 1.828", "Ga3–O2 2.121 → 2.212", "Ga1–N1 1.889 → 1.806", "Ga2–N1 1.897 → 1.816", "Ga6–O5 2.103 → 2.150", "Ga1–O4 1.862 → 1.907"], "columns": "atom | place at x = 0, in Å from the defect's middle | move to x = 1, in Å | moments at x = 0 and 1, in μB | Bader charges likewise", "nearest_atoms": ["Cl1 | 1.27 0.77 -0.53 | 0.04 0.02 0.00 | 0.01 0.00 | -0.64 -0.65", "N1 | -1.27 -0.77 0.53 | 0.04 0.00 -0.03 | 0.78 0.00 | -1.17 -1.67", "Ga1 | -2.30 0.78 0.21 | 0.08 -0.07 0.02 | 0.03 0.00 | 1.92 1.90", "Ga2 | -2.30 -2.33 0.23 | 0.07 0.07 0.01 | 0.03 0.00 | 1.92 1.89", "Ga3 | 0.59 -0.94 1.02 | -0.07 -0.03 -0.04 | 0.02 0.00 | 1.96 1.93", "Ga4 | 0.30 0.75 -2.59 | 0.01 0.00 0.04 | 0.00 0.00 | 1.93 1.93", "Ga5 | 0.54 2.43 1.02 | 0.00 0.00 0.01 | 0.00 0.00 | 2.02 2.01", "O1 | -1.84 -0.77 3.14 | -0.04 0.00 0.17 | 0.05 0.00 | -1.32 -1.34", "O2 | 0.46 0.79 2.24 | 0.01 0.04 0.03 | 0.00 0.00 | -1.34 -1.34", "O3 | -0.56 -0.81 -2.35 | 0.02 -0.01 -0.10 | 0.02 0.00 | -1.32 -1.32", "O4 | -3.63 0.77 1.51 | 0.00 0.01 0.00 | 0.01 0.00 | -1.34 -1.35", "Ga6 | -2.47 -0.79 -2.70 | 0.01 0.00 0.05 | 0.00 0.00 | 2.05 2.04", "O5 | -2.23 0.75 -4.11 | -0.01 0.01 -0.01 | 0.00 0.00 | -1.35 -1.35"]}, "curves_in_HSE06": {"columns": "x | Q in u½Å | the cell's energy in eV above its own minimum, of Cl_O–N_O(+1) | of Cl_O–N_O(0). Brackets mark a point that the curve leaves out, as one charge's electrons are changing their state there or before it, and a dash one that wasn't obtained.", "points": ["-1.86 | -3.71 | 2.598 | (5.431)", "-1.36 | -2.71 | 1.399 | (3.998)", "-0.89 | -1.77 | 0.598 | 2.719", "-0.43 | -0.85 | 0.139 | 1.615", "0.00 | 0.00 | 0.000 | 0.812", "0.25 | 0.50 | 0.048 | 0.462", "0.50 | 1.00 | 0.192 | 0.208", "0.75 | 1.49 | 0.433 | 0.053", "1.00 | 1.99 | 0.773 | 0.000", "1.41 | 2.81 | 1.544 | 0.145", "1.83 | 3.64 | 2.610 | 0.608", "2.25 | 4.48 | (3.900) | 1.410", "2.68 | 5.33 | – | 2.613"]}, "host_crystal": {"primitive_cell_Å": ["0.0000 3.0398 0.0000", "-1.3888 0.0000 5.6410", "6.1283 -1.5199 0.0022"], "supercell_matrix": [[-2, -2, -1], [-4, 1, 0], [1, -1, -2]], "nearest_image_Å": 12.6, "means_over_directions_in_r²SCAN": {"optical_permittivity": 3.78, "static_permittivity": 11.0, "mean_longitudinal_optical_phonon_meV": 80}, "masses_of_one_band_and_valley_in_HSE06": {"electron": {"density_of_states": 0.27, "harmonic_mean": 0.27}, "hole": {"density_of_states": 3.7, "harmonic_mean": 3.6}}}, "notes_on_the_results": {"notes_with_values_in_HSE06_unless_they_name_another_method": ["This Cl_O–N_O(0) lies 0.66 eV above the lowest that was found at that charge, which lies on site 1 of O's 3 kinds (3 Ga at a mean 1.91 Å in the crystal) and site 2 of O's 3 kinds (4 Ga at a mean 2.01 Å in the crystal). The level between the two charges' lowest states, which needs a change of site, is at 1.85 eV from the valence band's edge."]}, "run_times": ["HSE06 relaxation and search for lower electronic states in our DFT code, 4 runs (170 atoms): 21 to 37 s each on one H100.", "HSE06 in our DFT code: both charges' relaxations, the points of both curves, and the searches for lower electronic states (170 atoms): 203 s on one H100.", "HSE06 relaxation of the perfect supercell, and band edges in the primitive cell, in our DFT code (170 atoms): 19 s on one H200.", "HSE06 electron–phonon couplings with the band edges in our DFT code (170 atoms): 167 s on one H100.", "DD-r²SCAN in our DFT code: both charges' relaxations, the points of both curves, and the searches for lower electronic states (170 atoms): 322 s on one H100.", "DD-r²SCAN relaxation of the perfect supercell, and band edges in the primitive cell, in our DFT code (170 atoms): 17 s on one H200.", "HISS in our DFT code: both charges' relaxations, the points of both curves, and the searches for lower electronic states (170 atoms): 247 s on one H100.", "HISS relaxation of the perfect supercell, and band edges in the primitive cell, in our DFT code (170 atoms): 51 s on one H200.", "r²SCAN in our DFT code: both charges' relaxations, the points of both curves, and the searches for lower electronic states (170 atoms): 1,121 s on 32 vCPUs (Intel Xeon Platinum 8488C).", "r²SCAN relaxation of the perfect supercell, and band edges in the primitive cell, in our DFT code (170 atoms): 20 s on 32 vCPUs (AMD EPYC)."]}